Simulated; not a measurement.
{"step": "OH* → H* + O*", "face": "Ir(211)", "about": "Part of a network of reactions for the thermal atomic layer deposition of Ir on itself. The slab was cut from the crystal at rev-vdW-DF2's lattice (a = 3.859 Å), and is 8.5 Å thick, with its lowest 50% of atoms held. It has (111) terraces three atoms wide, between (100) steps. In rev-vdW-DF2's tests of this slab with Cl, CO and an adatom, a finer k-mesh than the energies' moved an energy of adsorption by up to 0.008 eV (0.4%), a wider cell (where the site was the same) by 0.009 eV (0.5%), and more held layers by 0.02 eV (1.2%), where the percentages are of those energies' mean size.", "method": "Plane-wave PAW DFT in our DFT code. rev-vdW-DF2 made the structures and vibrations, from starts that learned potentials proposed, and r²SCAN+rVV10, optB88-vdW and RPBE are single points on those structures. optB88-vdW is close kin to rev-vdW-DF2, so their agreement shows little, and RPBE has no dispersion, so it binds large fragments too weakly. A star marks what is adsorbed. Each fragment is alone in its cell on a clean face, where a film that grows is crowded and rough. Energies are electronic, with no zero-point energy unless they say so. The slab is Ir72, with its lowest 36 atoms held, in a cell of 1.09 nm² by 25 Å, with a dipole correction. Its k-mesh is 2×2 shifted for structures and 3×3 shifted for energies, which are extrapolated from a Gaussian smearing of 0.2 eV. Each energy had a search for lower electronic states. rev-vdW-DF2's also tested for a magnet, and the other methods have spin only where it found one. Wavenumbers are with the slab held still, so by the reduced mass the stretch of a bond to one of its atoms is too low, by up to about half where that atom is much the lighter. Reactants and products are each at their lowest found, and apart, from runs that aren't among those timed here. Atoms count as bonded within 1.22 times the sum of their covalent radii plus 0.1 Å, and hollows of different stacking aren't told apart.", "search": "The learned potential PET-MAD began 18 scans and 40 guesses with the bonds half made, and refined the lowest, which it also tried at 24 other places. Another learned potential climbed from 32 copies of the lowest tops. DFT tried 2 of the lowest paths, and a lower one may exist. Moves between sites and conformers are taken to be faster than the step. One calculator jumped between all these structures, which is the likely cause of any warning on its trajectory's energy.", "known_errors": ["Against 15 barriers of small molecules on Ru, Rh, Ir and NiAl, derived from measurements (three are those of functionals that match molecular beams, one of them RPBE), the mean absolute error was 0.41 eV (46% of the mean size) in rev-vdW-DF2, 0.50 (55%) in r²SCAN+rVV10, 0.35 (39%) in optB88-vdW and 0.16 (18%) in RPBE. On average rev-vdW-DF2 put the 7 from the gas 0.56 eV (77%) too low, the 5 splittings on the surface 0.29 eV (31%) too low and the 3 recombinations 0.28 eV (22%) too high. In rev-vdW-DF2, 29 differences between them of over 0.2 eV (0.87 on average) were 58% off, and 86% had the right sign. So rev-vdW-DF2 missed our pass mark (0.2 eV and 25%, with differences under 50% off and 85% right in sign). RPBE met it. Trends between faces are barely tested. No measured case had a halogen, a precursor or a large ligand, or was on Mo or a silicide.", "A random 162 steps were searched again on PET-MAD alone, about three times as hard and from another seed. In rev-vdW-DF2 its top was over 0.1 eV lower (about 14% of a typical barrier) in 24, and that much higher in 11. Only 10 of the lower ones were converged saddles that lead to the products, and those were at most 0.5 eV lower.", "As a test of the program alone, VASP made r²SCAN+rVV10 single points on the same structures for 1099 steps of smaller fragments without spin. Its barriers differed from our DFT code's by a mean 0.004 eV (0.6% of their mean size), and by at most 0.03."], "outcome": "The top is a saddle that was converged on DFT's forces, with a negative curvature along its mode. DFT relaxations from its two sides gave the structures before and after it. Those could stop at 0.05 eV/Å, so either may be a shelf and no true minimum.", "top_above_the_reactants_eV": {"rev-vdW-DF2": 0.95, "r²SCAN+rVV10": 0.99, "optB88-vdW": 1.01, "RPBE": 1.06, "range": "0.11 eV, 11% of their mean size (0.06 eV without RPBE)"}, "reaction_energy_eV": {"rev-vdW-DF2": -0.29, "r²SCAN+rVV10": -0.32, "optB88-vdW": -0.26, "RPBE": -0.27, "range": "0.06 eV, 21% of their mean size (0.06 eV without RPBE)", "signs": "agree"}, "rates": {"about": "By transition-state theory, at kT/h over the highest in free energy of the top and the two sides, with no tunnelling, diffusion or count of equivalent paths. Where two fragments meet, a constant is per site, and is to be multiplied by both coverages. The adsorbate's atoms vibrate harmonically on a rigid slab, with imaginary modes and those under 50 cm⁻¹ raised to that, which understates the entropy of what is loosely bound.", "°C": [200, 300, 400], "forward": {"rev-vdW-DF2_zero_point_change_to_the_top_eV": -0.19, "rev-vdW-DF2_prefactor_over_the_top_at_300_°C_per_s": "3.9e+12", "log10_rate_constant_per_s": {"rev-vdW-DF2": [4.5, 5.9, 7.0], "r²SCAN+rVV10": [4.1, 5.6, 6.7], "optB88-vdW": [3.9, 5.4, 6.5], "RPBE": [3.2, 4.9, 6.1], "range": [1.3, 1.0, 0.9], "range_without_RPBE": [0.6, 0.5, 0.5]}}, "backward": {"rev-vdW-DF2_zero_point_change_to_the_top_eV": -0.07, "rev-vdW-DF2_prefactor_over_the_top_at_300_°C_per_s": "7.1e+12", "log10_rate_constant_per_s": {"rev-vdW-DF2": [0.3, 2.6, 4.1], "r²SCAN+rVV10": [-0.4, 2.0, 3.6], "optB88-vdW": [0.0, 2.3, 3.9], "RPBE": [-0.8, 1.7, 3.4], "range": [1.1, 0.9, 0.7], "range_without_RPBE": [0.7, 0.6, 0.5]}}}, "in_rev-vdW-DF2": {"apart": {"OH*": "O to 2 Ir", "H*": "H to 2 Ir", "O*": "O to 2 Ir"}, "along_the_path": {"before": {"eV_against_the_top_on_the_structures_mesh": -0.96, "parting_O1–H2_Å": 0.98, "bonded": "O to 2 Ir"}, "top": {"eV_against_the_top_on_the_structures_mesh": 0.0, "parting_O1–H2_Å": 1.39, "bonded": "O to 2 Ir; H to 1 Ir"}, "after": {"eV_against_the_top_on_the_structures_mesh": -0.8, "parting_O1–H2_Å": 2.6, "bonded": "O to 2 Ir; H to 2 Ir"}}, "at_the_top": {"bonds_to_the_slab_Å": {"O1–Ir(s)": [1.99, 2.01], "H2–Ir(s)": [1.83]}, "bader_charge_e": -0.57, "bader_charges_e": {"O1": -0.82, "H2": 0.25}, "work_function_eV": {"clean": 5.53, "with_it": 5.62}, "d_band_centre_of_the_bonded_atoms_when_clean_eV": -2.01, "largest_move_of_a_slab_atom_Å": 0.14, "wavenumbers_cm-1": "1332i 264 373 497 654 1007", "structure_Å": "O1 0.00 0.00 1.09; H2 0.99 0.54 0.28; Ir(s) -1.68 0.26 0.08; Ir(s) 0.54 -1.65 0.07; Ir(s) 1.92 0.24 -1.27"}}, "run_times": ["a search for a fragment's poses with the learned potential PET-MAD (74 atoms): 89 s on 16 vCPUs (AMD EPYC).", "a search for a step's saddles with the learned potential PET-MAD (74 atoms): 719 s on 16 vCPUs (AMD EPYC).", "rev-vdW-DF2 search for a saddle and its ends in our DFT code, with the learned potential PET-MAD choosing the steps (74 atoms): 824 s on 16 vCPUs (AMD EPYC).", "rev-vdW-DF2 relaxation of a slab in our DFT code (72 atoms): 37 s on 16 vCPUs (AMD EPYC).", "rev-vdW-DF2 single point on a slab in our DFT code, with a search for lower electronic states, 3 runs (72 to 74 atoms): 23 to 314 s each on 16 vCPUs (AMD EPYC).", "r²SCAN+rVV10 single point on a slab in our DFT code, with a search for lower electronic states, 2 runs (72 to 74 atoms): 120 to 436 s each on 16 vCPUs (AMD EPYC, Intel Xeon).", "optB88-vdW single point on a slab in our DFT code, with a search for lower electronic states, 2 runs (72 to 74 atoms): 48 to 64 s each on 16 vCPUs (AMD EPYC).", "RPBE single point on a slab in our DFT code, with a search for lower electronic states, 2 runs (72 to 74 atoms): 37 to 52 s each on 16 vCPUs (AMD EPYC).", "searches for saddles and their ends with a learned potential, and not DFT (74 atoms): 13 s on one shared H100.", "rev-vdW-DF2 force constants of an adsorbate by finite differences in our DFT code (74 atoms): 615 s on 16 vCPUs (Intel Xeon)."]}